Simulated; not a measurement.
{"formula": "LaBiCu2O2S2", "space_group": "P4mm", "property": "quasiparticle band gap", "method": {"name": "G₀W₀ from r²SCAN with the DFT code's correction for the incomplete basis and the self-energy's off-diagonal terms, without phonons or spin–orbit coupling, but for the values that name the coupling", "program": "The DFT code, with the basis correction and the off-diagonal terms from", "known_error": "In our tests on 40 compounds of Cu, G₀W₀ from r²SCAN with the basis correction and the self-energy's diagonal alone missed 26 measured band gaps by 0.3 eV on average (by 14% in the median) and by 0.8 at worst, and was too wide in 6 and too narrow in 20. It lay from 0.19 eV below to 0.78 eV above the 14 measured optical gaps, which excitons can lower, and differed from them by 7% in the median. Spin–orbit coupling was included in those tests."}, "notes": ["For the gap with spin–orbit coupling, each band edge is moved as the coupling moves it in r²SCAN.", "The remaining notes are on the crystal's structure and ground state.", "r²SCAN binds monovalent Cu in oxides too weakly against divalent Cu and the metal, by about 0.1 eV for each Cu atom in our test against measurement. So it makes Cu₂O unstable against CuO and Cu, though the real one is stable.", "The ground state's two gaps alone don't show whether spin–orbit coupling has inverted the bands."], "caution": "Some of these results are doubtful; see the notes after them.", "structure": {"cell": {"a": 3.924, "c": 8.579}, "sites": [["La", "1a", 0, 0, 0], ["Bi", "1b", 0.5, 0.5, 0.2965], ["Cu", "2c", 0.5, 0, 0.6567], ["O", "2c", 0.5, 0, 0.1614], ["S", "1a", 0, 0, 0.5071], ["S", "1b", 0.5, 0.5, 0.8286]], "relaxed_in": "r²SCAN", "starting_structure": "a calculated one from the Open Quantum Materials Database"}, "values": {"band_gap_eV": 1.41, "gap_type": "indirect, but nearly direct", "valence_top_at": "Γ", "conduction_bottom_at": "Z", "least_direct_gap_eV": 1.43, "least_direct_gap_at": "Z", "numerical_error_eV": 0.25, "quasiparticle_weight_at_valence_top": 0.72, "quasiparticle_weight_at_conduction_bottom": 0.79, "gap_between_the_same_states_in_r²SCAN_eV": 0.78, "gap_between_the_same_states_with_bare_exchange_eV": 8.4, "band_gap_with_spin_orbit_eV": 1.19, "least_direct_gap_with_spin_orbit_eV": 1.21}, "ground_state": {"method": "r²SCAN", "program": "dft", "energy_above_hull_meV_per_atom": 2, "band_gap_eV": 0.78, "band_gap_with_spin_orbit_eV": 0.56, "magnetic_order": "none"}, "notes_on_the_results": {"notes": ["Other k-points, in another valley or along a flat band, lie so near an edge in energy that whether the gap is direct is too close to tell. Taken at face value, the valence band is 0.01 eV lower at Z than at Γ.", "On 128 k-points, with the screening and the empty bands cut off at 100 eV, G₀W₀'s gap is an unconverged 1.06 eV between the two states that form the edges with the basis correction, but before the bands mix. Extrapolating the mesh, from 64 and 128 points, changes that by +0.01 eV. The DFT code's own correction for the incomplete basis, taken from two further runs on that finer mesh, one without it and one with it and with the program's own choice of bands and screening cutoff, changes it by +0.33 eV. The self-energy's off-diagonal terms, which let the bands mix, are from one more run on that mesh, with more bands, and change the gap by +0.01 eV. The numerical error is about ±0.25 eV, mostly from the basis. The basis's share of that error isn't measured for this crystal, but is taken as 40% of the correction, and at least 0.25 eV. That of the mixing is taken as 1% of the gap.", "r²SCAN can mix the empty f levels of La with the d levels, which the off-diagonal terms can undo.", "The weights Z, the gaps between the same states and any remark on the bands' order are for the states before they mix.", "The compact d and f levels of Cu and La converge very slowly with the basis in GW, so where they form a band edge, the gap rests on the DFT code's correction for that basis, and may be off by a few tenths of an eV.", "With the coupling, r²SCAN's least direct gap is 0.58 eV. Its bands are taken not to be inverted, since the states on the gap's two sides don't exchange their weights on the elements.", "The quasiparticle equation is linearised, but for the off-diagonal terms' effect, which is the difference between its roots with and without them. The weights Z are from the runs without the basis correction.", "The DFT code gives the quasiparticle levels and their correction for the basis, and our own scripts extrapolate them in k-points and interpolate them onto a denser mesh of k-points."]}, "run_times": {"this_property": ["G₀W₀@r²SCAN quasiparticle energies with their ground state (8 atoms, 64 k-points, 344 bands, 100 eV screening cutoff): 78 s on 4 vCPUs (Intel Xeon).", "G₀W₀@r²SCAN quasiparticle energies with their ground state (8 atoms, 128 k-points, 344 bands, 100 eV screening cutoff): 54 s on 16 vCPUs (Intel Xeon).", "r²SCAN single point with band energies, 2 runs (8 atoms): 9 s (100 k-points, bands at 9 k-points) and 11 s (192 k-points, bands at 21 k-points) on 4 vCPUs (Intel Xeon).", "G₀W₀@r²SCAN quasiparticle energies without the basis correction, with their ground state (8 atoms, 128 k-points, 344 bands, 100 eV screening cutoff): 2.0 min on 4 vCPUs (Intel Xeon).", "G₀W₀@r²SCAN quasiparticle energies with the basis correction, with their ground state (8 atoms, 128 k-points, 241 bands, 100 eV screening cutoff): 2.3 min on 4 vCPUs (Intel Xeon).", "G₀W₀@r²SCAN quasiparticle energies with the basis correction and off-diagonal terms, with their ground state (8 atoms, 128 k-points, 300 bands, 100 eV screening cutoff): 15 min on 4 vCPUs (Intel Xeon).", "r²SCAN+SOC single point with band energies (8 atoms, 100 k-points, with a search for the band edges over many further k-points): 10 s on 16 vCPUs (Intel Xeon).", "r²SCAN+SOC single point with band energies (8 atoms, 100 k-points, bands at 9 k-points): 24 s on 4 vCPUs (Intel Xeon).", "Together these used 1.7 vCPU-hours."]}}